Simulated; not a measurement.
{"formula": "BaPtIn5", "space_group": "P4/mmm", "property": "optical response and colour of a metal", "method": {"name": "r²SCAN", "program": "dft", "known_error": "In our tests on 21 metals, its reflectance near 633 nm missed the measured one by 4 percentage points in the median, but by 19 to 28 in copper, TiN and AuAl₂, and in an earlier test by 38 in VN."}, "notes": ["The spectrum is that of independent particles, without local fields or spin–orbit coupling. The free electrons' damping isn't calculated, but taken as 0.1 eV. The transitions between bands are smeared by 0.1 eV, and their lifetimes, which would smooth peaks and dips, are left out.", "A reflectance is a flat surface's at normal incidence, and the colour is that of its mirror reflection in daylight. They and ε are means over polarisations. The film is free-standing and has that mean ε, and the sunlight is AM1.5G. The sphere is far smaller than the wavelength, and a value for a range is a mean over photon energy.", "The lowest plasmon is taken as the first energy at which ε₁ rises through zero with an ε₂ under 2, or under 5 if that zero is sharp. The strongest peak of energy loss can lie far higher. Over 8 eV ε₁ often grazes zero, so the plasmon can be many eV wide, and another zero could have counted. Its energy hasn't been tested against measurement."], "structure": {"cell": {"a": 4.852, "c": 7.828}, "sites": [["Ba", "1a", 0, 0, 0], ["Pt", "1b", 0, 0, 0.5], ["In", "1c", 0.5, 0.5, 0], ["In", "4i", 0, 0.5, 0.3102]], "relaxed_in": "r²SCAN", "starting_structure": "a calculated one from the Alexandria database"}, "values": {"unscreened_plasma_energy_of_free_electrons_eV": 5.19, "least_unscreened_plasma_energy_over_polarisations_eV": 4.57, "polarisation_of_plasmon_and_onset": "across c", "lowest_plasmon_eV": 11.39, "interband_onset_eV": null, "reflectance_percent": {"450 nm": 61, "550 nm": 67, "633 nm": 72, "650 nm": 72}, "permittivity_at_633_nm": {"ε1": -15, "ε2": 19}, "interband_ε2": {"0.5 eV": 40, "0.75 eV": 36, "1 eV": 44, "1.25 eV": 44, "1.5 eV": 36, "2 eV": 18, "3 eV": 10, "5 eV": 5.1}, "plasmonic_quality_−ε1/ε2_at_633_nm": 0.75, "colour_CIELAB": {"L*": 86, "a*": 2, "b*": 5, "C*": 5}, "sunlight_absorbed_by_an_opaque_piece_percent": 32, "daylight_through_a_10_nm_film_percent": 24, "width_of_hyperbolic_range_eV": 0.0, "absorption_of_a_small_sphere_in_water_um2_per_um3": {"400 to 700 nm": 17, "700 to 1350 nm": 3.5}, "mean_interband_ε2_from_800_to_2500_nm": 40}, "ground_state": {"method": "r²SCAN", "program": "dft", "energy_above_hull_meV_per_atom": 106, "magnetic_order": "none"}, "notes_on_the_results": {"notes": ["The free electrons' plasma energy is 5.19 eV (5.5 across c and 4.6 along c). The plasmon is given for light polarised across c, where the crystal conducts best. With the transitions between bands, the lowest plasmon lies at 11.39 eV, where that polarisation's ε₁ rises through zero and ε₂, with the free electrons' part, is 0.50.", "Up to 8 eV, the mean ε₂ of the transitions between bands has a local peak of 46 at 1.1 eV. For light polarised across c, the ε₂ of the transitions between bands is already over 1 at 0.3 eV, the lowest energy that is looked at, so no onset is given. A clear window, in which it stays under 1 just above the plasmon, is looked for only where the plasmon lies under 5 eV.", "At 633 nm, by axis, ε is −18 + 16i across c and −8.7 + 27i along c. Depending on the polarisation, it reflects 75% across c and 65% along c, a contrast of 11 points by the unrounded values.", "The absorption of a small sphere of it in water has no strong, clear peak between 0.5 and 5 eV, but rises to 103 μm² per μm³ by 5 eV. The sphere's plasmon needs ε₁ near −3.5 and a small ε₂.", "From 0.78 eV to 1.12 eV, ε₁ is negative for one polarisation and positive for another. But to count as hyperbolic it has to be larger in size than ε₂ in both, and no such range is 0.05 eV wide. Within that stretch it comes nearest at 0.96 eV, where ε is −7.6 + 44i across c and 8.3 + 49i along c."]}, "run_times": {"this_property": ["r²SCAN single point with independent-particle optics (7 atoms, 384 k-points, 192-point k-mesh for the optics, 110 bands, k·p interpolation between the k-points): 61 s on 4 vCPUs (Intel Xeon)."]}}